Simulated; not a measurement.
{"formula": "NaUSiO5", "space_group": "C2/c", "property": "relaxed structure and formation energy", "method": {"name": "r²SCAN+U (U = 1 eV on uranium)", "program": "dft", "known_error": "On oxides and halides of Ce and uranium in our tests, it missed measured formation enthalpies by 0.04 eV per atom on average."}, "notes": ["A learned potential took the relaxation's first steps, and DFT finished it. No distortion of lower symmetry was looked for, except any that an order of spins or orbitals brings, so the crystal may be unstable against one.", "The values with spin–orbit coupling rest on a further run, with no atom moved and the spins started along c. All the others leave it out.", "The hull is built from a list of measured and predicted phases of these elements, in the same method. Most of those were relaxed by a learned potential and then loosely by DFT, which in a few left the potential's cell as it was.", "The energies of the metals with a U, and of O₂, F₂ and Cl₂, each have a shift that is fitted to measured formation enthalpies.", "A label such as O1 counts that element's sites, in the structure's order.", "The formation energy is relative to bcc Na, uranium's fitted energy, diamond Si and O₂'s fitted energy.", "Our list of phases has no other structure of this formula, so none was compared.", "The moments on uranium are the spins alone, without the orbital moment, which opposes the spin and is usually as large or larger. The real moments on uranium, and their order, may be quite different, or they may vanish.", "Uranium has no stable isotope, so this crystal is radioactive.", "The formation energy isn't corrected for spin–orbit coupling.", "In our tests on UO₂, CeO₂ and CeF₃, the gap in r²SCAN+U was about 1 to 3 eV too narrow (against the measured gaps in Chen and Kaltsoyannis, J. Phys. Chem. C 126, 11426, 2022; Lukens et al., Chemical Science, 2023; and Itoh et al., Journal of Luminescence, 2009).", "With spin–orbit coupling a gap in r²SCAN+U is usually too narrow, so it needn't be nearer the real one than the gap without.", "r²SCAN+U can choose the wrong magnetic order, or give one to a crystal that really has none."], "caution": "Some of these results are doubtful; see the notes after them.", "values": {"formation_energy_eV_per_atom": -3.127, "energy_above_hull_meV_per_atom": 0, "band_gap_eV": 2.63, "gap_is_direct": true, "least_direct_gap_eV": 2.63, "density_g_per_cm3": 5.43, "volume_Å3_per_atom": 14.11, "magnetic_order": "antiferromagnetic", "kind_of_order_is_decided_in_this_method": true, "net_moment_μB_per_formula_unit": 0.0, "band_gap_with_spin_orbit_eV": 2.27, "dimensions_of_bonding": 3, "is_polar": false, "nearest_neighbours_Å": {"Si–O": 1.63, "U–O": 2.1, "Na–O": 2.28}, "neighbours": {"Na": "7 O (5 at 2.28 to 2.65 and 2 at 3.00 Å) [2 more O at 3.57 Å]", "U": "6 O (2 at 2.10, 2 at 2.17 and 2 at 2.19 Å) [UO₆ octahedron]", "Si": "4 O (2 at 1.63 and 2 at 1.64 Å) [SiO₄ tetrahedron, angles 105 to 111°]", "O1": "2 U at 2.10 Å and 1 Na at 2.28 Å", "O2": "1 Si at 1.64 Å, 1 U at 2.19 Å and 2 Na at 2.65 and 3.00 Å", "O3": "1 Si at 1.63 Å, 1 U at 2.17 Å and 1 Na at 2.44 Å"}, "shortest_distances_of_other_pairs_Å": {"Na–Si": 3.06, "U–Si": 3.5, "Na–U": 3.56, "U–U": 3.9}, "lowest_mixture_of_other_formulas": [{"formula": "Na7U5Si4O24", "space_group": "P-1", "share_of_atoms": 0.714, "formation_energy_eV_per_atom": -3.056, "structure_is_from": "the Materials Project"}, {"formula": "SiO2", "space_group": "P3_221", "share_of_atoms": 0.161, "formation_energy_eV_per_atom": -3.12, "structure_is_from": "the Materials Project"}, {"formula": "U2O5", "space_group": "C2/c", "share_of_atoms": 0.125, "formation_energy_eV_per_atom": -3.477, "structure_is_by_analogy": true}], "energy_above_that_mixture_meV_per_atom": -9}, "structure": {"cell": {"a": 7.063, "b": 9.021, "c": 7.793, "beta": 114.61}, "sites": [["Na", "4e", 0, 0.3386, 0.25], ["U", "4a", 0, 0, 0], ["Si", "4e", 0, 0.678, 0.25], ["O", "4e", 0, 0.0857, 0.25], ["O", "8f", 0.0968, 0.2165, 0.635], ["O", "8f", 0.1768, 0.4326, 0.8965]], "relaxed_in": "r²SCAN+U (U = 1 eV on uranium)", "before_relaxation": {"source": "a calculated one from the Alexandria database", "space_group": "C2/c", "cell": {"a": 7.25, "b": 9.072, "c": 7.882, "beta": 115.28}, "sites": [["Na", "4e", 0, 0.336, 0.25], ["U", "4a", 0, 0, 0], ["Si", "4e", 0, 0.6753, 0.25], ["O", "4e", 0, 0.0822, 0.25], ["O", "8f", 0.0845, 0.2193, 0.627], ["O", "8f", 0.1807, 0.4364, 0.89]]}}, "notes_on_the_results": {"notes": ["Through its 7 O, Na shares edges with 2 Na, 4 U and 1 Si, and corners with 4 Si. Through its 6 O, U shares edges with 4 Na, and corners with 2 U (U–O–U 137°) and 4 Si. Through its 4 O, Si shares an edge with 1 Na, and corners with 4 Na and 4 U.", "The relaxed crystal is itself among the listed phases, one from Alexandria.", "Occupations of the f shells' natural orbitals, out of 1 for each spin, with U = 1 eV on uranium: U, majority 1.00, 0.26, 0.21, 0.19, 0.08 × 2, 0.06 and minority 0.19, 0.16, 0.15, 0.08 × 2, 0.06, 0.00. These 5f orbitals are found without spin–orbit coupling, which would mix them, so the real states are combinations of them.", "The electrons with a U may settle in several states, and this is the lowest that a search found in this cell.", "The band gap is direct, at Γ. The valence bands are as high at the zone-boundary point k = (0, 1, 0.5), to within 0.01 eV. Here k is in the reciprocal axes of the conventional cell."]}, "run_times": {"relaxation_and_ground_state": ["The learned potential PET-OMat, first guess at the structure, which DFT may not use (16 atoms): 8 s on 4 vCPUs (Intel Xeon).", "r²SCAN+U single point, 13 runs: from 14 s (16 atoms, 30 k-points, light settings) to 63 s (16 atoms, 45 k-points, spin-polarised) on 4 vCPUs (Intel Xeon), summing to 8.5 min.", "r²SCAN+U single point, 5 runs (spin-polarised): from 15 s (32 atoms, 24 k-points, light settings) to 30 s (16 atoms, 160 k-points) on 16 vCPUs (AMD EPYC), summing to 1.7 min.", "r²SCAN+U search for the lowest filling of the orbitals, 2 runs (16 atoms, 12 k-points, spin-polarised, light settings): 22 s to 2.4 min each on 4 vCPUs (Intel Xeon).", "r²SCAN+U relaxation (16 atoms, 45 k-points, spin-polarised, 10 steps): 71 s on 16 vCPUs (AMD EPYC).", "r²SCAN+U single point with band energies, 3 runs (16 atoms, spin-polarised): from 25 s (30 k-points, bands at 15 k-points) to 65 s (160 k-points, bands at 77 k-points) on 16 vCPUs, summing to 2.3 min.", "r²SCAN+U+SOC single point with band energies, 2 runs (16 atoms, 30 k-points): 46 s (bands at 15 k-points) and 3.1 min (with a search for the band edges over many further k-points) on 16 vCPUs (AMD EPYC).", "Together these used 3.2 vCPU-hours."]}}